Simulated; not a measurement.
{"formula": "Zr2N2Se", "space_group": "P6_3/mmc", "property": "point defect", "of": {"defect": "interstitial N"}, "method": {"name": "r²SCAN supercell at one k-point, searched from several starting structures in PBEsol, corrected for its size, and set against HSE06's band edges", "program": "VASP 6.6.1, with our DFT code for the band edges and the permittivity, and pydefect 0.10.1 for the correction"}, "notes": ["Charges from +1 to −3 were calculated, in a supercell of 70 atoms whose images lie 9.7 Å apart. There, at one mean-value k-point, away from Γ, VASP relaxed 19 defect structures with PBEsol, and then, with r²SCAN, the best at each charge that the defect held. A relaxation stops, often at its first step in the second functional, once it is predicted to gain under 4 meV more in the first or 8 meV in the second, and that gain is counted. One that runs out of steps may have up to 50 meV left. The size correction (after Kumagai and Oba) uses a static permittivity of 21 to 28 by axis.", "N₂ is taken as no richer than at 1000 K and 1 bar, and all else is at 0 K."], "caution": "Some of these results are doubtful; see the notes after them.", "structure": {"cell": {"a": 3.653, "c": 13.259}, "sites": [["Zr", "4f", "1/3", "2/3", 0.0982], ["N", "4f", "1/3", "2/3", 0.5658], ["Se", "2b", 0, 0, 0.25]], "relaxed_in": "r²SCAN", "starting_structure": "a calculated one from the Materials Project"}, "values": {"host_band_gap_eV": 1.16, "stable_charges": [1, 0, -1, -3], "transition_levels": [{"charges": "+1/0", "above_valence_band_eV": 0.32, "below_conduction_band_eV": 0.84}, {"charges": "0/-1", "above_valence_band_eV": 0.71, "below_conduction_band_eV": 0.45}, {"charges": "-1/-3", "above_valence_band_eV": 0.98, "below_conduction_band_eV": 0.17}], "formation_energy_with_fermi_level_at_valence_band_top_eV": {"+1": 4.11, "0": 4.43, "-1": 5.13, "-2": 6.5, "-3": 7.1}, "formation_energy_with_fermi_level_in_mid_gap_eV": 4.43, "growth_for_these_energies": {"favours_the_defect": "most", "chemical_potentials_from_elements_at_0_K_eV": {"N": -1.03}, "in_equilibrium_with": ["N₂ gas at 1000 K and 1 bar"]}, "opposite_growth": {"chemical_potentials_from_elements_at_0_K_eV": {"N": -2.41}, "in_equilibrium_with": ["solid ZrN from our own calculations", "solid Zr₂Se₃ (structure by analogy)"], "adds_to_formation_energy_eV": 1.38}, "unpaired_electrons": {"+1": 0, "0": 1, "-1": 0, "-3": 0}}, "ground_state": {"method": "r²SCAN", "program": "our DFT code", "energy_above_hull_meV_per_atom": 0, "magnetic_order": "none"}, "notes_on_the_results": {"notes": ["Aligned by the mean electrostatic potential, HSE06's valence-band top lies 0.34 eV below r²SCAN's, and its conduction-band bottom 0.15 eV above r²SCAN's, whose gap is 0.67 eV with the supercell's settings. Unless it is said below, a deep level stays put while those edges move, so its depth changes by that edge's shift.", "The level (−1/−3) takes more than one electron at once (negative U), and there the charge −2 lies 0.38 eV higher.", "At a charge of −3, it has 6 Zr at 2.31 Å and 6 N at 2.47 Å. At a charge of −1, it has 1 Se at 1.78 Å. At a charge of 0, with one unpaired electron and 54% of the atoms' spin on one N, it has 1 Se at 1.79 Å and 2 Zr at 2.17 Å. At a charge of +1, it has 1 Se at 1.85 Å and 2 Zr at 2.19 Å.", "From its element at 0 K, whatever else that would form, it costs 1.03 eV less.", "The following capture's numbers are only for information, and aren't settled, since its level may in truth be shallow. At a charge of −3 the defect can capture a hole from the valence-band top, which frees 0.60 eV. The atoms then move, by 1.9 amu^½ Å in mass-weighted distance, and give 0.26 eV to phonons, so the emission peaks at 0.34 eV. Of that relaxation, 0.11 eV is the correction for the cell's size, mostly for the ions' polarisation beyond it. The motion and its forces are only those within the cell. By the forces that set off that motion, the phonons' mean energy is 22 meV, and so the Huang–Rhys factor is 12. That makes the band 0.18 eV wide at half its height in the cold, and 0.28 eV at 300 K. The two states' parabolas cross 0.11 eV up, which is the classical barrier to capture without light. Any error in HSE06's gap passes into these energies. This capture is at the level (−2/−3), 0.60 eV above the valence-band top and 0.55 eV below the conduction-band bottom. That isn't among the levels above, since the state at a charge of −2 misses being stable by 0.38 eV where it comes nearest. In that state, with one unpaired electron and 46% of the atoms' spin on one N, it has 6 Zr at 2.33 to 2.41 Å and 6 N at 2.39 to 2.48 Å.", "That near the conduction-band bottom, and at so high a charge, (−1/−3) may not lie in the gap at all, given the error of the correction for the cell's size.", "The level (+1/0) lies inside r²SCAN's own valence band, and would leave the gap if it moved with that edge to HSE06's. Each charge's spin was chosen at a k-point that splits degenerate levels, and in PBEsol unless another came close there, so a higher one may be the true one. Only its likeliest places were calculated, so a lower one may have been missed. Only the nearest neighbours are listed, so longer bonds may be left out.", "The remaining notes are on the crystal's structure and ground state.", "Learned potentials relaxed some other structures of this formula and put them higher, and DFT didn't calculate them, so one may still be lower.", "At its size, the gap in r²SCAN is typically 20 to 40% too narrow, by our tests, and can be under half the real one."], "on_the_method": {"known_error": "This sort of defect wasn't checked systematically, but donors' levels deeper than 0.1 eV were 0.4 eV from measured ones on average, and anion vacancies' 0.6 eV; formation energies were 0.5 eV off for Schottky and Frenkel pairs, nearly all in halides, and a like calculation of neutral oxygen vacancies was 0.8 eV off."}}, "run_times": {"this_property": ["Our DFT code, r²SCAN single point (10 atoms, 98 k-points): 6 s on 4 vCPUs (Intel Xeon Platinum 8488C).", "Our DFT code, HSE06 single point with band energies (10 atoms, 128 k-points, bands at 1 k-point): 42 s on 16 vCPUs (Intel Xeon).", "Our DFT code, r²SCAN single point with band energies (10 atoms, 192 k-points, bands at 4 k-points): 6 s on 4 vCPUs (Intel Xeon).", "Our DFT code, r²SCAN DFPT Γ-point phonons, permittivity and Born charges with their ground state (10 atoms, 128 k-points, further k-points of its own for the field's response): 19 s on 16 vCPUs (AMD EPYC).", "pydefect, finite-size charge corrections, 27 runs: 2 to 7 s each on 4 vCPUs (AMD EPYC), summing to 86 s.", "Its runs, timed or not, include those on the perfect crystal, and any on an element, but not those behind its hull of competing phases."]}}